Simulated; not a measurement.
{"formula": "Mg2CdZnS4", "space_group": "I-42m", "property": "point defect", "of": {"defect": "N on S's site"}, "method": {"name": "HSE06 supercell at one k-point, with the atoms held where r²SCAN left them after a search in PBEsol, and corrected for its size", "program": "VASP 6.6.1, with our DFT code for the band gap and the permittivities, and pydefect 0.10.1 for the correction", "known_error": "Only two deep acceptors' levels were checked, which were 0.06 and 0.13 eV deeper than measured; it binds localised holes less deeply than our study in r²SCAN, by up to 2 eV in the widest gaps."}, "notes": ["Charges from +3 to −1 were calculated, in a supercell of 48 atoms whose images lie 10.6 Å apart. There, at one mean-value k-point, away from Γ, VASP relaxed 18 defect structures with PBEsol, and then, with r²SCAN, the best at each charge that the defect held. A relaxation stops, often at its first step in the second functional, once it is predicted to gain under 4 meV more in the first or 8 meV in the second, and that gain is counted. One that runs out of steps may have up to 50 meV left. The size correction (after Kumagai and Oba) uses a static permittivity of 7.4 to 7.5 by axis.", "VASP then ran HSE06 on six of the defect's structures and on the perfect cell, with the atoms held. Those are the states that were stable in r²SCAN or might become so, and the hybrid hasn't tested any other charge. The valence-band top is the perfect cell's highest level, moved by r²SCAN's step from its k-point to the true top, and the gap of 3.5 eV is HSE06's by our DFT code.", "Only the nearest neighbours are listed, so longer bonds may be left out.", "The remaining notes are on the crystal's structure and ground state.", "The gap in r²SCAN is typically 20 to 30% too narrow, by our tests."], "caution": "Some of these results are doubtful; see the notes after them.", "values": {"host_band_gap_eV": 3.46, "stable_charges": [2, 1, -1], "transition_levels": [{"charges": "+2/+1", "above_valence_band_eV": 0.35, "below_conduction_band_eV": 3.11}, {"charges": "+1/-1", "above_valence_band_eV": 1.02, "below_conduction_band_eV": 2.44}]}, "structure": {"cell": {"a": 5.669, "c": 11.184}, "sites": [["Mg", "4d", 0, 0.5, 0.25], ["Cd", "2a", 0, 0, 0], ["Zn", "2b", 0, 0, 0.5], ["S", "8i", 0.2348, 0.2348, 0.3748]], "relaxed_in": "r²SCAN", "starting_structure": "a calculated one from the Alexandria database"}, "ground_state": {"method": "r²SCAN", "program": "our DFT code", "energy_above_hull_meV_per_atom": 22, "magnetic_order": "none"}, "notes_on_the_results": {"notes": ["As the Fermi level rises through the gap, the defect's charge goes from +2 to +1, then −1. (+2/+1) lies 0.35 eV above the valence-band top and 3.11 eV below the conduction-band bottom. (+1/−1) lies 1.02 eV above the valence-band top and 2.44 eV below the conduction-band bottom. It takes more than one electron at once (negative U), and there the charge 0 lies 0.20 eV higher.", "Counting from the valence-band top, the study from r²SCAN's energies, in the same gap, has (+2/+1) at 0.34 eV; (+1/0) unsettled at 0.66 eV; (0/−1) at 1.11 eV. That study's energy at a charge of 0 isn't plain r²SCAN's, whose self-interaction tends to spread a carrier. The trapped hole's energy is taken from its orbital, as calculated in the same structure without that carrier.", "At a charge of −1, it has 1 Zn at 1.95 Å, 2 Mg at 2.02 Å and 1 Cd at 2.20 Å, where S had 1 Zn at 2.35 Å, 2 Mg at 2.45 Å and 1 Cd at 2.55 Å. At a charge of +1, it has 1 S at 1.82 Å, 1 Zn at 2.01 Å and 2 Mg at 2.09 Å, where S had 1 Zn at 2.35 Å, 2 Mg at 2.45 Å and 1 Cd at 2.55 Å (of which 1 Cd is now 4.21 Å away), and lies 1.1 Å off the site, and one S atom has moved 1.1 Å towards the defect's site. At a charge of +2, with one unpaired electron and 87% of the atoms' spin on one S and one N, it has 1 S at 1.68 Å, 1 Zn at 2.10 Å and 2 Mg at 2.17 to 2.21 Å, where S had 1 Zn at 2.35 Å, 2 Mg at 2.45 Å and 1 Cd at 2.55 Å (of which 1 Cd is now 4.33 Å away), and lies 1.1 Å off the site, and one S atom has moved 1.2 Å towards the defect's site.", "At a charge of +3, HSE06 leaves a force of 1.2 eV/Å, net of any in the perfect cell, on an atom of a localised state that misses being stable by 0.45 eV, so that state might gain up to some tenths of an eV by relaxing. With self-interaction taken out, the study in r²SCAN traps a hole 1.11 eV from the valence-band top, at a charge of 0. Methods can differ by half an eV or more on such a carrier, even on one structure.", "HSE06 often makes so wide a gap too narrow, by a few tenths of an eV or, in the widest, by over 2 eV, so levels may lie further from one edge or both than is given, and one just inside the true gap may be missed."]}, "run_times": {"this_property": ["Our DFT code, r²SCAN single point (8 atoms, 75 k-points): 8 s on 4 vCPUs (AMD EPYC).", "Our DFT code, HSE06 single point (8 atoms, 75 k-points): 28 s on 16 vCPUs (AMD EPYC).", "Our DFT code, r²SCAN single point with band energies (8 atoms, 5×5×5 k-mesh, bands at 4 k-points): 10 s on 4 vCPUs (AMD EPYC).", "Our DFT code, r²SCAN DFPT Γ-point phonons, permittivity and Born charges with their ground state (8 atoms, 75 k-points, further k-points of its own for the field's response): 15 s on 16 vCPUs (AMD EPYC).", "pydefect, finite-size charge corrections, 30 runs: 2 to 4 s each on 4 vCPUs, summing to 80 s.", "Its runs, timed or not, include those on the perfect crystal, and the semilocal search for the defect's structures."]}}